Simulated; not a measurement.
{"series": "the reactions of one N vacancy (at N63, a vacancy of N) in a stack of Si₃N₄ on the polar faces of Al₀.₂₅Ga₀.₇₅N, by the reagent", "what_changes": "the reagent", "about": "These values are gathered from the members' own records, and the series may have further members that aren't given here. A pair of members is compared in the methods that have both. The methods disagree on it if two put it in opposite orders, each by more than any stated margin, and it's otherwise too close to tell if one is within that margin. Signs are counted likewise. A percentage is null where the mean size is within the margin. Agreement between methods doesn't show that they're right.", "quantities": [{"quantity": "the barrier from the start, in eV", "methods_and_checks": ["Plane-wave PAW DFT, with waves that fade out about a cutoff of 510 eV and end at 561, the one k-point (¼, ¼, ¼) and 0.01 eV of Gaussian smearing. A learned potential proposed each route, and r²SCAN and HSE06 each relaxed its ends and its elastic band, unless a member's note says otherwise. The other hybrids are single points on HSE06's path, and the other functionals on r²SCAN's. Each member has its own lowest route, so the partner atoms can differ, as well as what the series changes. A route has a start and an end. Each is this route's own local minimum, with the reactants or the products side by side, and their lowest form can lie well under it. Against 10 measured activation energies of H₂'s reaction with dangling bonds and of the H's loss, with zero-point terms, HSE06 was 0.35 eV off on average (16% of their size). That missed our marks, but beat predicting no change between like cases. The others' mean misses were: HISS 0.36 eV (17%), r²SCAN 0.39 eV (18%). At the Si and Ge of a channel, its barriers counted from H₂ in the gas were on average 0.33 eV too low (21%), and its energies to free an H atom 0.48 eV too high (18%). Some of the measured barriers count from H₂ dissolved in the oxide, which could move that first error by 0.1 eV (6%) either way. Those are all in Si, SiGe, SiC or SiO₂, and no other material's, passivant's or step's energy was checked."], "members": [{"member": "H that leaves", "note": "The step is H in the N vacancy → the vacancy + H on a nearby anion, in a cell of charge +2.", "HSE06": 2.26, "HISS": 2.52, "r²SCAN": 2.23}, {"member": "H₂", "note": "The step is the N vacancy + H₂ → 2 H on its cations, in a cell of charge +1. In HSE06 and r²SCAN the start lies under 0.03 eV below the top, and so is hardly a minimum.", "HSE06": 0.01, "HISS": 0.0, "r²SCAN": 0.0}], "agreement": {"margin": 0.05, "all methods": {"on_each_member's_sign": {"agree": 1, "disagree": 0, "too_close_to_tell": 1}, "on_each_pair's_order": {"agree": 1, "disagree": 0}}, "HISS against HSE06": {"on_each_member's_sign": {"agree": 1, "disagree": 0, "too_close_to_tell": 1}, "on_each_pair's_order": {"agree": 1, "disagree": 0}, "mean_difference": 0.125, "mean_absolute_difference_as_percent_of_the_mean_size": 11.9, "mean_absolute_difference_in_changes_between_members_as_percent_of_their_mean_size": 12.0}, "r²SCAN against HSE06": {"on_each_member's_sign": {"agree": 1, "disagree": 0, "too_close_to_tell": 1}, "on_each_pair's_order": {"agree": 1, "disagree": 0}, "mean_difference": -0.02, "mean_absolute_difference_as_percent_of_the_mean_size": 1.8, "mean_absolute_difference_in_changes_between_members_as_percent_of_their_mean_size": 0.9}}}, {"quantity": "the reverse barrier, in eV", "methods_and_checks": ["Plane-wave PAW DFT, with waves that fade out about a cutoff of 510 eV and end at 561, the one k-point (¼, ¼, ¼) and 0.01 eV of Gaussian smearing. A learned potential proposed each route, and r²SCAN and HSE06 each relaxed its ends and its elastic band, unless a member's note says otherwise. The other hybrids are single points on HSE06's path, and the other functionals on r²SCAN's. Each member has its own lowest route, so the partner atoms can differ, as well as what the series changes. A route has a start and an end. Each is this route's own local minimum, with the reactants or the products side by side, and their lowest form can lie well under it. Against 10 measured activation energies of H₂'s reaction with dangling bonds and of the H's loss, with zero-point terms, HSE06 was 0.35 eV off on average (16% of their size). That missed our marks, but beat predicting no change between like cases. The others' mean misses were: HISS 0.36 eV (17%), r²SCAN 0.39 eV (18%). At the Si and Ge of a channel, its barriers counted from H₂ in the gas were on average 0.33 eV too low (21%), and its energies to free an H atom 0.48 eV too high (18%). Some of the measured barriers count from H₂ dissolved in the oxide, which could move that first error by 0.1 eV (6%) either way. Those are all in Si, SiGe, SiC or SiO₂, and no other material's, passivant's or step's energy was checked."], "members": [{"member": "H that leaves", "note": "The step is H in the N vacancy → the vacancy + H on a nearby anion, in a cell of charge +2.", "HSE06": 1.95, "HISS": 2.14, "r²SCAN": 1.79}, {"member": "H₂", "note": "The step is the N vacancy + H₂ → 2 H on its cations, in a cell of charge +1. In HSE06 and r²SCAN the start lies under 0.03 eV below the top, and so is hardly a minimum.", "HSE06": 2.17, "HISS": 2.41, "r²SCAN": 2.23}], "agreement": {"margin": 0.05, "all methods": {"on_each_member's_sign": {"agree": 2, "disagree": 0}, "on_each_pair's_order": {"agree": 1, "disagree": 0}}, "HISS against HSE06": {"on_each_member's_sign": {"agree": 2, "disagree": 0}, "on_each_pair's_order": {"agree": 1, "disagree": 0}, "mean_difference": 0.215, "mean_absolute_difference_as_percent_of_the_mean_size": 10.4, "mean_absolute_difference_in_changes_between_members_as_percent_of_their_mean_size": 22.7}, "r²SCAN against HSE06": {"on_each_member's_sign": {"agree": 2, "disagree": 0}, "on_each_pair's_order": {"agree": 1, "disagree": 0}, "mean_difference": -0.05, "mean_absolute_difference_as_percent_of_the_mean_size": 5.3, "mean_absolute_difference_in_changes_between_members_as_percent_of_their_mean_size": 100.0}}}, {"quantity": "the reaction energy, in eV", "methods_and_checks": ["Plane-wave PAW DFT, with waves that fade out about a cutoff of 510 eV and end at 561, the one k-point (¼, ¼, ¼) and 0.01 eV of Gaussian smearing. A learned potential proposed each route, and r²SCAN and HSE06 each relaxed its ends and its elastic band, unless a member's note says otherwise. The other hybrids are single points on HSE06's path, and the other functionals on r²SCAN's. Each member has its own lowest route, so the partner atoms can differ, as well as what the series changes. A route has a start and an end. Each is this route's own local minimum, with the reactants or the products side by side, and their lowest form can lie well under it. Against 10 measured activation energies of H₂'s reaction with dangling bonds and of the H's loss, with zero-point terms, HSE06 was 0.35 eV off on average (16% of their size). That missed our marks, but beat predicting no change between like cases. The others' mean misses were: HISS 0.36 eV (17%), r²SCAN 0.39 eV (18%). At the Si and Ge of a channel, its barriers counted from H₂ in the gas were on average 0.33 eV too low (21%), and its energies to free an H atom 0.48 eV too high (18%). Some of the measured barriers count from H₂ dissolved in the oxide, which could move that first error by 0.1 eV (6%) either way. Those are all in Si, SiGe, SiC or SiO₂, and no other material's, passivant's or step's energy was checked."], "members": [{"member": "H that leaves", "note": "The step is H in the N vacancy → the vacancy + H on a nearby anion, in a cell of charge +2.", "HSE06": 0.31, "HISS": 0.38, "r²SCAN": 0.43}, {"member": "H₂", "note": "The step is the N vacancy + H₂ → 2 H on its cations, in a cell of charge +1. In HSE06 and r²SCAN the start lies under 0.03 eV below the top, and so is hardly a minimum.", "HSE06": -2.16, "HISS": -2.41, "r²SCAN": -2.23}], "agreement": {"margin": 0.05, "all methods": {"on_each_member's_sign": {"agree": 2, "disagree": 0}, "on_each_pair's_order": {"agree": 1, "disagree": 0}}, "HISS against HSE06": {"on_each_member's_sign": {"agree": 2, "disagree": 0}, "on_each_pair's_order": {"agree": 1, "disagree": 0}, "mean_difference": -0.09, "mean_absolute_difference_as_percent_of_the_mean_size": 13.0, "mean_absolute_difference_in_changes_between_members_as_percent_of_their_mean_size": 13.0}, "r²SCAN against HSE06": {"on_each_member's_sign": {"agree": 2, "disagree": 0}, "on_each_pair's_order": {"agree": 1, "disagree": 0}, "mean_difference": 0.025, "mean_absolute_difference_as_percent_of_the_mean_size": 7.7, "mean_absolute_difference_in_changes_between_members_as_percent_of_their_mean_size": 7.7}}}]}